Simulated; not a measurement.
{"formula": "BaCa6Mg6", "space_group": "Immm", "property": "optical response and colour of a metal", "method": {"name": "r²SCAN", "program": "dft", "known_error": "In our tests on 21 metals, its reflectance near 633 nm missed the measured one by 4 percentage points in the median, but by 19 to 28 in copper, TiN and AuAl₂, and in an earlier test by 38 in VN."}, "notes": ["The spectrum is that of independent particles, without local fields or spin–orbit coupling. The free electrons' damping isn't calculated, but taken as 0.1 eV. The transitions between bands are smeared by 0.1 eV, and their lifetimes, which would smooth peaks and dips, are left out.", "A reflectance is a flat surface's at normal incidence, and the colour is that of its mirror reflection in daylight. They and ε are means over polarisations. The film is free-standing and has that mean ε, and the sunlight is AM1.5G. The sphere is far smaller than the wavelength, and a value for a range is a mean over photon energy.", "The lowest plasmon is taken as the first energy at which ε₁ rises through zero with an ε₂ under 2, or under 5 if that zero is sharp. The strongest peak of energy loss can lie far higher. Over 8 eV ε₁ often grazes zero, so the plasmon can be many eV wide, and another zero could have counted. Its energy hasn't been tested against measurement."], "structure": {"cell": {"a": 6.596, "b": 11.567, "c": 11.707}, "sites": [["Ba", "2a", 0, 0, 0], ["Ca", "4g", 0, 0.3484, 0], ["Ca", "4h", 0, 0.3122, 0.5], ["Ca", "4i", 0, 0, 0.342], ["Mg", "4j", 0.5, 0, 0.2313], ["Mg", "8k", 0.25, 0.25, 0.25]], "relaxed_in": "r²SCAN", "starting_structure": "a calculated one from the Alexandria database"}, "values": {"unscreened_plasma_energy_of_free_electrons_eV": 3.48, "least_unscreened_plasma_energy_over_polarisations_eV": 3.21, "polarisation_of_plasmon_and_onset": "along a", "lowest_plasmon_eV": 9.16, "interband_onset_eV": null, "reflectance_percent": {"450 nm": 60, "550 nm": 66, "633 nm": 76, "650 nm": 77}, "permittivity_at_633_nm": {"ε1": -9.1, "ε2": 4.9}, "interband_ε2": {"0.5 eV": 99, "0.75 eV": 36, "1 eV": 20, "1.25 eV": 12, "1.5 eV": 7.1, "2 eV": 4.7, "3 eV": 3.9, "5 eV": 3.0}, "plasmonic_quality_−ε1/ε2_at_633_nm": 1.9, "colour_CIELAB": {"L*": 86, "a*": 5, "b*": 6, "C*": 8}, "sunlight_absorbed_by_an_opaque_piece_percent": 23, "daylight_through_a_10_nm_film_percent": 55, "width_of_hyperbolic_range_eV": 0.0, "absorption_of_a_small_sphere_in_water_um2_per_um3": {"400 to 700 nm": 46, "700 to 1350 nm": 3.9}, "mean_interband_ε2_from_800_to_2500_nm": 27}, "ground_state": {"method": "r²SCAN", "program": "dft", "energy_above_hull_meV_per_atom": 46, "magnetic_order": "none"}, "notes_on_the_results": {"notes": ["The free electrons' plasma energy is 3.48 eV (3.8 along a, 3.4 along b and 3.2 along c). The plasmon is given for light polarised along a, where the crystal conducts best. With the transitions between bands, the lowest plasmon lies at 9.16 eV, where that polarisation's ε₁ rises through zero and ε₂, with the free electrons' part, is 0.21.", "Up to 8 eV, the mean ε₂ of the transitions between bands has a local peak of 3.1 at 4.9 eV. For light polarised along a, the ε₂ of the transitions between bands is already over 1 at 0.3 eV, the lowest energy that is looked at, so no onset is given. A clear window, in which it stays under 1 just above the plasmon, is looked for only where the plasmon lies under 5 eV.", "At 633 nm, by axis, ε is −9.4 + 4.2i along a, −10 + 4.0i along b and −7.8 + 6.4i along c. Depending on the polarisation, it reflects 79% along a, 81% along b and 68% along c, a contrast of 13 points.", "Between 0.5 and 5 eV, a small sphere of it in water absorbs with its most prominent peak at 3.44 eV, where its cross-section for each volume is 149 μm² per μm³ and ε is −2.9 + 1.9i for the polarisation that absorbs most. The sphere's plasmon needs ε₁ near −3.5 and a small ε₂."]}, "run_times": {"this_property": ["r²SCAN single point with independent-particle optics (13 atoms, 144 k-points, 221 bands, k·p interpolation between the k-points): 4.2 min on 4 vCPUs (AMD EPYC)."]}}